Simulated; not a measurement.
{"formula": "SrV3O7", "space_group": "Pmmn", "property": "vacancy", "of": {"defect": "Sr vacancy", "charge": 0}, "method": {"name": "r²SCAN+U (U = 1 eV on V) supercell, relaxed in a fixed cell", "program": "dft"}, "notes": ["It is in an antiferromagnetic supercell of 88 atoms that repeats every 10.8 Å.", "In the compound the chemical potential of Sr is at most its element's, and wherever it is lower, the vacancy costs less by as much.", "Only the neutral defect was calculated, though in a crystal with a gap a charged one may cost less.", "The remaining notes are on the crystal's structure and ground state.", "r²SCAN+U can choose the wrong magnetic order, or give one to a crystal that really has none.", "A U can give moments to a compound with one d electron that really has none, as it does the metal SrVO₃, and VO₂, whose ions really pair."], "values": {"formation_energy_with_its_atom_put_in_its_element_eV": 7.14, "element_as": "fcc Sr (space group Fm-3m, ferromagnetic in r²SCAN, unlike the real metal; the moments lower that metal by about 8 meV per Sr atom)", "change_of_net_moment_muB": 4.0}, "structure": {"origin_choice": 2, "cell": {"a": 5.271, "b": 10.495, "c": 5.398}, "sites": [["Sr", "2a", 0.25, 0.25, 0.1447], ["V", "2b", 0.25, 0.75, 0.4091], ["V", "4e", 0.25, 0.0166, 0.6221], ["O", "2b", 0.25, 0.75, 0.108], ["O", "4e", 0.25, 0.0489, 0.9146], ["O", "8g", 0.0132, 0.6205, 0.5382]], "relaxed_in": "r²SCAN+U (U = 1 eV on V)", "starting_structure": "a measured one from the Crystallography Open Database"}, "ground_state": {"method": "r²SCAN+U", "program": "dft", "energy_above_hull_meV_per_atom": 10, "magnetic_order": "antiferromagnetic"}, "notes_on_the_results": {"notes": ["Relaxing moves the nearest atoms: 6 O by 0.05 Å outwards on average.", "The crystal's gap in r²SCAN+U is 2.18 eV, and the vacancy leaves 4.0 empty states in it, about 0.9 eV above the valence band, and 6.0 empty states in it, about 1.8 eV above the valence band. Further empty levels lie down to about 0.2 eV under the conduction band, and its filled levels lie up to about 0.2 eV above the valence band.", "If Sr's charge in the crystal is +2, as was assumed, its vacancy leaves two holes. A U can hold them on single atoms, so relaxations were started with them on chosen atoms, and with none chosen. In the lowest, they go mainly to 2 V at 3.6 Å from the empty site. The moment within those atoms' spheres is 0.0 μB, against 0.7 in the crystal. Of the three starts, two ended in that state. The start on 1 V at 3.6 Å and 1 V at 5.6 Å ended with them on 1 V at 3.6 Å and 1 V at 5.6 Å, 0.27 eV higher, and with a net moment of 0.0 μB in the cell against the lowest's 4.0. No start put a lone hole on a single anion. Other placements may be lower.", "A learned potential (PET-OMat) gave DFT its first guess, and found no other low minimum by pushing the atoms around this vacancy. Two further starting structures for DFT had a new bond between two of the vacancy's anions. Those gave no clearly lower form. Also relaxed: the same site from a starting structure with bonded anions, 0.06 eV higher (its largest move is O's 0.32 Å)."]}, "run_times": {"this_property": ["The learned potential PET-OMat, relaxations of a supercell with a vacancy (87 atoms, 1 defect position): 4.0 min on 16 vCPUs (AMD EPYC).", "r²SCAN+U relaxation in a fixed cell, 11 runs (4 k-points, spin-polarised): from 71 s (88 atoms, 6 steps) to 7.8 min (87 atoms, 24 steps) on 16 vCPUs (AMD EPYC), summing to 44 min.", "r²SCAN+U single point (22 atoms, 16 k-points, spin-polarised): 27 s on 4 vCPUs (AMD EPYC).", "r²SCAN+U single point, 5 runs (spin-polarised): from 21 s (22 atoms, 108 k-points) to 3.0 min (87 atoms, 3×3×3 k-mesh) on 16 vCPUs (AMD EPYC), summing to 12 min.", "Together these used 16 vCPU-hours.", "Its runs, timed or not, include those on the perfect crystal, but not any shared ones behind its element's energy."]}}